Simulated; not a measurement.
{"material": "amorphous SiO₂/largely crystalline HfO₂ with an oxide layer of 75% Mg and 25% B", "family": "dipole layers between amorphous silica and largely crystalline hafnia", "design": {"dopant": "Mg", "codopant": "B", "share": 25}, "added_cations_1e14_per_cm2": {"B": 1.81, "Mg": 5.44}, "method": "Learned potentials made this structure. NEP89 quenched the two films, and PET-MAD relaxed them, and then, with every mass set to 25 u, melted the middle of the stack at 5000 K, held it at 3200 K for 4.5 ps, cooled it to 1400 K in 9 ps and then to 100 K, and relaxed it. r²SCAN at 500 eV (PAW, Γ point, dipole correction) then relaxed it for up to 12 steps, towards 0.12 eV/Å. Atoms tagged 0 stayed where the potentials put them, and those tagged 2 moved as one body. The undoped stacks' and crystalline oxides' values were calculated beforehand in the DFT code, with the same PAW files. A threshold shift is the vacuum step of a blank, which is the same stack with a layer of HfO₂, less this stack's.", "check_against_measurements": "This method missed its check: for six elements, differences between mean shifts were 0.32 V off, where 0.25 was allowed and predicting no change gives 0.44. That supports a large change's direction, and not its size. The other quantities are unchecked.", "limits": "There is no silicon channel, gate metal or fixed charge, and the layer was put at the interface by hand. The potentials have no explicit long-range electrostatics. PET-MAD's energies favour large dipoles more than r²SCAN's do, so it probably exaggerates differences between layers. The slab's free faces can set its gap. The melt's height is fixed by an assumed volume for each oxide, which the added thickness mostly repeats.", "note": "This is one small glass. Its step scatters from glass to glass by 0.6 to 1.2 V, depending on the layer, so only the mean of many is a prediction. A state's shares are as the DFT code divides it among the atoms, and another division would give other shares.", "zero_of_the_shifts": "The blank only adds HfO₂ to HfO₂, which should shift nothing, yet its vacuum step lies 0.26 ± 0.05 V from that of the stack with no layer, for an unknown cause. So the zero of these shifts is unsure by about that much, and those from the blank were mostly more negative than the measured ones. This layer's mean shift is negative from the blank and positive from the stack with no layer, so the calculation doesn't show which way it moves a threshold.", "threshold_shift_of_all_cells_V": {"mean": -0.248, "standard_error": 0.075, "cells": 127, "mean_from_the_stack_with_no_layer": 0.017}, "r2SCAN": {"vacuum_step_hafnia_less_silica_eV": -1.217, "slab_gap_eV": 4.147, "highest_filled_state_shares": {"Si": 0.0, "O": 0.94, "Hf": 0.05, "Mg": 0.0, "B": 0.0}, "lowest_empty_state_shares": {"Si": 0.0, "O": 0.39, "Hf": 0.6, "Mg": 0.0, "B": 0.0}, "threshold_shift_V": -0.624, "largest_force_left_eV_per_angstrom": 0.104, "dopants": {"B": {"effective_coordination_number": 2.97, "oxygen_bond_angstrom": 1.363, "share_of_its_oxygens_on_Si": 0.17, "share_of_its_oxygens_on_Hf": 0.67}, "Mg": {"effective_coordination_number": 4.13, "oxygen_bond_angstrom": 2.025, "share_of_its_oxygens_on_Si": 0.53, "share_of_its_oxygens_on_Hf": 0.53}}, "Si_O_Si_bridges": 43, "oxygens_on_one_Si": 10, "O_O_bonds": 0}, "structure_from_the_learned_potentials": {"cell_angstrom": [10.5, 10.5, 28.0], "elements": "Si O O O O Si Si O O O Si O Si O O Si Si O Si Si O O O O O O O Si O O Si O O O O O O O Si O Si Si O O Si O Si O O O O Si O O O O Si O O O Si O O Si O O Si O O Si Si Si O O O O Hf O O Hf Hf O O O O O Hf O O O O O Hf O O O Hf O O O O O O Hf O O Hf Hf Hf O O O O O Hf O O Hf Hf Hf O O Hf O O Hf O O O O Hf Hf O O Hf O Hf O Hf Hf O Hf Hf O O Mg B Mg Mg Mg O O O B O O Mg O O Mg O", "tags": "11111010010010001101010101001101001111001001101010010010000111100101101111211121121112111212112221221111212212122111111222222121212211222212222211111111111111111", "positions_angstrom": [[5.248, 0.998, 13.447], [6.54, 8.591, 12.174], [9.801, 9.725, 12.052], [4.908, 9.942, 13.573], [6.729, 4.472, 12.746], [1.683, 9.349, 5.885], [9.168, 6.876, 9.566], [3.358, 4.165, 8.481], [4.925, 0.256, 5.643], [8.179, 8.002, 10.201], [9.61, 0.079, 6.07], [5.833, 0.377, 8.11], [1.772, 10.141, 14.48], [0.012, 7.313, 8.762], [5.95, 8.423, 5.314], [5.747, 9.278, 8.38], [7.788, 2.551, 9.908], [4.522, 1.602, 12.131], [7.364, 8.308, 6.158], [4.911, 2.272, 10.725], [2.105, 6.207, 7.729], [0.188, 4.048, 12.061], [8.967, 1.576, 5.892], [9.355, 2.356, 13.554], [4.511, 8.769, 7.434], [5.625, 8.751, 9.868], [7.072, 8.589, 7.741], [4.584, 9.181, 5.84], [8.965, 2.178, 10.958], [1.679, 9.805, 12.818], [1.116, 0.447, 8.19], [3.058, 9.526, 15.263], [8.209, 4.13, 6.582], [3.106, 8.949, 5.162], [6.241, 6.305, 10.847], [1.662, 6.331, 11.985], [5.027, 3.884, 10.774], [1.426, 1.226, 14.71], [8.014, 2.541, 6.814], [8.266, 6.064, 8.482], [6.66, 7.844, 10.726], [0.682, 6.831, 7.357], [0.907, 7.991, 6.279], [0.777, 1.52, 11.853], [5.131, 8.428, 13.122], [1.533, 2.036, 8.176], [10.072, 2.545, 12.112], [8.243, 2.182, 8.386], [1.339, 4.908, 9.827], [2.145, 10.183, 7.197], [6.48, 2.259, 6.406], [0.709, 10.42, 11.541], [10.131, 0.107, 7.627], [10.202, 5.732, 6.701], [6.419, 1.75, 10.312], [7.892, 6.78, 5.988], [8.597, 5.654, 6.932], [3.987, 2.076, 7.216], [8.492, 9.428, 5.75], [9.715, 6.101, 10.88], [0.621, 5.35, 11.2], [3.502, 6.326, 10.152], [7.5, 4.121, 10.183], [5.31, 1.259, 6.847], [0.48, 10.253, 5.191], [3.683, 1.887, 9.749], [3.064, 2.584, 8.414], [1.062, 10.388, 9.86], [0.468, 9.355, 15.186], [2.675, 5.5, 9.048], [3.321, 6.433, 11.819], [6.358, 4.723, 11.203], [5.429, 0.116, 17.119], [9.23, 3.116, 16.505], [1.973, 9.372, 21.024], [3.921, 7.924, 12.181], [7.206, 7.777, 15.718], [4.976, 2.569, 16.949], [8.972, 9.372, 21.022], [3.855, 9.525, 17.148], [1.995, 6.704, 18.774], [3.724, 9.046, 22.837], [3.53, 7.912, 18.378], [1.902, 10.384, 17.384], [0.073, 0.153, 19.141], [1.969, 1.4, 20.822], [0.315, 4.122, 17.411], [0.253, 5.447, 19.195], [3.717, 5.48, 19.212], [5.472, 4.121, 21.022], [0.168, 2.701, 18.809], [8.973, 4.124, 21.026], [5.384, 6.692, 18.628], [3.755, 0.167, 19.104], [3.722, 1.353, 22.777], [0.221, 6.605, 22.787], [3.724, 10.485, 21.306], [8.229, 8.771, 14.335], [7.223, 6.604, 22.782], [1.974, 4.124, 21.021], [8.71, 8.192, 17.227], [7.259, 2.833, 18.38], [3.658, 2.696, 19.015], [5.51, 1.421, 18.602], [0.225, 3.794, 22.836], [7.257, 5.851, 15.518], [5.472, 7.9, 22.412], [0.222, 10.487, 21.307], [7.452, 4.28, 16.862], [7.221, 3.794, 22.838], [6.855, 1.11, 13.309], [0.222, 9.048, 22.836], [8.97, 1.4, 20.826], [5.518, 5.092, 17.467], [3.702, 4.078, 17.558], [9.181, 5.42, 17.27], [0.864, 4.287, 15.053], [8.871, 1.544, 18.626], [9.143, 6.803, 18.672], [8.972, 7.9, 22.413], [8.974, 6.652, 20.828], [3.724, 6.604, 22.784], [5.472, 2.649, 22.412], [5.47, 1.399, 20.826], [0.222, 1.354, 22.779], [1.974, 1.465, 18.691], [7.221, 9.045, 22.837], [7.267, 0.366, 19.205], [5.47, 6.647, 20.829], [9.321, 0.585, 16.868], [8.972, 2.649, 22.412], [1.972, 7.901, 22.416], [2.0, 2.806, 17.01], [7.28, 6.051, 19.098], [0.223, 5.239, 21.313], [5.473, 9.371, 21.02], [3.723, 5.238, 21.311], [7.223, 1.353, 22.783], [10.496, 9.544, 17.255], [7.223, 5.236, 21.311], [1.971, 6.652, 20.832], [1.973, 2.649, 22.408], [7.224, 10.487, 21.309], [3.722, 3.795, 22.836], [2.013, 5.4, 17.26], [7.936, 10.002, 12.827], [0.434, 5.391, 14.574], [10.063, 8.368, 13.708], [2.538, 2.818, 14.98], [5.416, 5.337, 14.18], [10.46, 6.488, 14.218], [4.125, 4.035, 15.385], [5.548, 7.462, 14.333], [5.109, 2.902, 15.557], [6.492, 3.312, 15.287], [5.728, 7.991, 17.141], [7.494, 2.933, 13.648], [0.443, 7.944, 18.48], [4.589, 1.832, 14.679], [10.024, 1.723, 15.305], [4.028, 5.415, 12.783]]}, "structure_after_r2SCAN": {"cell_angstrom": [10.5, 10.5, 28.0], "elements": "Si O O O O Si Si O O O Si O Si O O Si Si O Si Si O O O O O O O Si O O Si O O O O O O O Si O Si Si O O Si O Si O O O O Si O O O O Si O O O Si O O Si O O Si O O Si Si Si O O O O Hf O O Hf Hf O O O O O Hf O O O O O Hf O O O Hf O O O O O O Hf O O Hf Hf Hf O O O O O Hf O O Hf Hf Hf O O Hf O O Hf O O O O Hf Hf O O Hf O Hf O Hf Hf O Hf Hf O O Mg B Mg Mg Mg O O O B O O Mg O O Mg O", "tags": "11111010010010001101010101001101001111001001101010010010000111100101101111211121121112111212112221221111212212122111111222222121212211222212222211111111111111111", "positions_angstrom": [[5.356, 1.071, 13.361], [6.603, 8.615, 12.129], [9.893, 9.793, 11.954], [5.049, 10.015, 13.511], [6.775, 4.539, 12.656], [1.683, 9.349, 5.885], [9.167, 6.888, 9.556], [3.358, 4.165, 8.481], [4.925, 0.256, 5.643], [8.2, 8.042, 10.162], [9.61, 0.079, 6.07], [5.833, 0.377, 8.11], [1.891, 10.228, 14.319], [0.012, 7.313, 8.762], [5.95, 8.423, 5.314], [5.747, 9.278, 8.38], [7.785, 2.586, 9.885], [4.526, 1.632, 12.09], [7.364, 8.308, 6.158], [4.918, 2.301, 10.689], [2.105, 6.207, 7.729], [0.237, 4.105, 12.041], [8.967, 1.576, 5.892], [9.438, 2.393, 13.476], [4.511, 8.769, 7.434], [5.626, 8.78, 9.87], [7.072, 8.589, 7.741], [4.584, 9.181, 5.84], [8.975, 2.251, 10.928], [1.806, 9.901, 12.667], [1.116, 0.447, 8.19], [3.174, 9.589, 15.078], [8.209, 4.13, 6.582], [3.106, 8.949, 5.162], [6.244, 6.342, 10.765], [1.693, 6.412, 11.937], [5.023, 3.912, 10.729], [1.564, 1.317, 14.539], [8.014, 2.541, 6.814], [8.266, 6.064, 8.482], [6.684, 7.873, 10.69], [0.682, 6.831, 7.357], [0.907, 7.991, 6.279], [0.827, 1.593, 11.7], [5.188, 8.494, 13.061], [1.533, 2.036, 8.176], [10.132, 2.6, 12.032], [8.243, 2.182, 8.386], [1.339, 4.926, 9.823], [2.145, 10.183, 7.197], [6.48, 2.259, 6.406], [0.795, 10.481, 11.447], [10.131, 0.107, 7.627], [10.202, 5.732, 6.701], [6.423, 1.778, 10.283], [7.892, 6.78, 5.988], [8.597, 5.654, 6.932], [3.987, 2.076, 7.216], [8.492, 9.428, 5.75], [9.719, 6.137, 10.881], [0.643, 5.415, 11.187], [3.514, 6.361, 10.113], [7.48, 4.154, 10.1], [5.31, 1.259, 6.847], [0.48, 10.253, 5.191], [3.684, 1.887, 9.74], [3.064, 2.584, 8.414], [1.134, 10.378, 9.799], [0.593, 9.442, 15.016], [2.675, 5.5, 9.048], [3.357, 6.507, 11.773], [6.354, 4.764, 11.127], [5.575, 0.279, 16.867], [9.354, 3.182, 16.46], [2.137, 9.536, 20.778], [3.957, 7.998, 12.14], [7.341, 7.915, 15.56], [5.131, 2.73, 16.811], [9.136, 9.536, 20.777], [4.019, 9.667, 16.946], [2.151, 6.851, 18.53], [3.887, 9.21, 22.591], [3.683, 8.05, 18.155], [2.058, 10.525, 17.167], [0.224, 0.301, 18.904], [2.133, 1.564, 20.577], [0.477, 4.254, 17.228], [0.421, 5.586, 18.961], [3.866, 5.632, 18.982], [5.636, 4.284, 20.777], [0.353, 2.843, 18.634], [9.137, 4.288, 20.78], [5.527, 6.839, 18.408], [3.926, 0.306, 18.868], [3.886, 1.517, 22.531], [0.385, 6.769, 22.542], [3.888, 10.649, 21.06], [8.338, 8.898, 14.184], [7.387, 6.768, 22.536], [2.138, 4.288, 20.775], [8.855, 8.322, 17.032], [7.385, 3.002, 18.233], [3.772, 2.857, 18.83], [5.686, 1.547, 18.384], [0.389, 3.958, 22.59], [7.428, 5.997, 15.362], [5.636, 8.064, 22.167], [0.385, 10.651, 21.061], [7.587, 4.468, 16.742], [7.385, 3.958, 22.592], [6.946, 1.214, 13.151], [0.386, 9.212, 22.59], [9.134, 1.564, 20.58], [5.624, 5.276, 17.211], [3.836, 4.221, 17.366], [9.377, 5.563, 17.019], [0.925, 4.361, 14.896], [9.031, 1.729, 18.366], [9.308, 6.931, 18.429], [9.136, 8.064, 22.168], [9.138, 6.815, 20.583], [3.888, 6.768, 22.539], [5.636, 2.812, 22.166], [5.634, 1.563, 20.58], [0.386, 1.518, 22.533], [2.133, 1.609, 18.461], [7.384, 9.209, 22.591], [7.443, 0.512, 18.956], [5.634, 6.811, 20.583], [9.443, 0.68, 16.652], [9.136, 2.813, 22.166], [2.135, 8.065, 22.171], [2.147, 2.93, 16.793], [7.445, 6.108, 18.806], [0.387, 5.403, 21.068], [5.637, 9.534, 20.775], [3.887, 5.402, 21.066], [7.387, 1.517, 22.538], [10.645, 9.68, 17.074], [7.387, 5.4, 21.065], [2.135, 6.815, 20.586], [2.136, 2.813, 22.163], [7.388, 10.651, 21.064], [3.886, 3.959, 22.591], [2.166, 5.543, 17.025], [8.028, 10.109, 12.694], [0.475, 5.466, 14.434], [10.149, 8.447, 13.575], [2.694, 2.909, 14.792], [5.506, 5.437, 14.088], [10.498, 6.565, 14.095], [4.262, 4.135, 15.211], [5.604, 7.534, 14.271], [5.266, 3.026, 15.423], [6.646, 3.451, 15.176], [5.898, 8.179, 16.993], [7.592, 3.02, 13.539], [0.596, 8.075, 18.262], [4.746, 1.931, 14.588], [10.176, 1.838, 15.178], [4.08, 5.482, 12.714]]}, "run_times": ["melt and quench of 2 cells with the learned potential PET-MAD, 64 runs (161 atoms): 2,740 to 5,607 s each on 4 vCPUs (AMD EPYC, Intel Xeon).", "r²SCAN relaxation, 128 runs (161 atoms): 110 to 922 s each on 16 vCPUs (AMD EPYC, Intel Xeon).", "HSE06 single point, 4 runs (161 atoms): 529 to 701 s each on 16 vCPUs (AMD EPYC, Intel Xeon)."]}